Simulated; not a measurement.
{"formula": "BS2", "space_group": "P2_1/c", "property": "point defect", "of": {"defect": "Se on S's site", "site": ["S", "4e", 0.3886, 0.7393, 0.7845]}, "method": {"name": "HSE06 supercell at one k-point, with the atoms held where r²SCAN+rVV10 left them after a search in PBEsol, and corrected for its size", "program": "VASP 6.6.1, with our DFT code for the band gap and the permittivities, and pydefect 0.10.1 for the correction"}, "notes": ["Charges from +2 to −2 were calculated, in a supercell of 72 atoms whose images lie 10.5 Å apart. There, at one mean-value k-point, away from Γ, VASP relaxed 18 defect structures with PBEsol, and then, with r²SCAN+rVV10, the best at each charge that the defect held. A relaxation stops, often at its first step in the second functional, once it is predicted to gain under 4 meV more in the first or 8 meV in the second, and that gain is counted. One that runs out of steps may have up to 50 meV left. The size correction (after Kumagai and Oba) uses a static permittivity of 2.9 to 6.7 by axis. Of three sites it is on the one that is lowest at a charge of 0, by 0.22 and 0.25 eV in PBEsol. Its other charges were started only there, and on another site its levels may differ. Of the four sites that S has, only three were calculated.", "An electron that might trap itself beside it wasn't sought. Only the nearest neighbours are listed, so longer bonds may be left out.", "The remaining notes are on the crystal's structure and ground state.", "The gap in r²SCAN+rVV10 is typically 20 to 30% too narrow, by our tests."], "caution": "Some of these results are doubtful; see the notes after them.", "structure": {"cell": {"a": 6.806, "b": 10.544, "c": 7.683, "beta": 117.68}, "sites": [["B", "4e", 0.02, 0.1344, 0.2516], ["B", "4e", 0.1728, 0.6334, 0.7655], ["S", "4e", 0.0832, 0.1977, 0.759], ["S", "4e", 0.2451, 0.5857, 0.2753], ["S", "4e", 0.245, 0.0329, 0.2728], ["S", "4e", 0.3886, 0.7393, 0.7845]], "relaxed_in": "r²SCAN+rVV10", "starting_structure": "a calculated one from the Materials Cloud three-dimensional crystals database, as copied in the data set Massive Atomic Diversity"}, "values": {"host_band_gap_eV": 3.27, "stable_charges": [0], "transition_levels": []}, "ground_state": {"method": "r²SCAN+rVV10", "program": "our DFT code", "energy_above_hull_meV_per_atom": 0, "magnetic_order": "none"}, "notes_on_the_results": {"notes": ["VASP then ran HSE06 on two of the defect's structures and on the perfect cell, with the atoms held. Those are the states that were stable in r²SCAN or might become so, and the hybrid hasn't tested any other charge. The valence-band top is the perfect cell's highest level, moved by r²SCAN's step from its k-point to the true top, and the gap of 3.3 eV is HSE06's by our DFT code.", "The defect is neutral at every Fermi level, with no level found in the gap. No positive state was found to be stable in the gap. No negative state was found to be stable in the gap (though the crossing (0/−1) lies only 0.12 eV inside the conduction band).", "Counting from the valence-band top, the study from r²SCAN+rVV10's energies, in the same gap, has (0/−1) at 3.14 eV.", "At a charge of 0, it has 1 B at 1.93 Å and 1 S at 2.21 Å, where S had 1 B at 1.80 Å and 1 S at 2.07 Å.", "HSE06 often makes so wide a gap too narrow, by a few tenths of an eV or, in the widest, by over 2 eV, so levels may lie further from one edge or both than is given, and one just inside the true gap may be missed."], "on_the_method": {"known_error": "This sort of defect wasn't checked systematically, but donors' levels deeper than 0.1 eV were 0.3 eV from measured ones on average, and anion vacancies' 0.5 eV."}}, "run_times": {"this_property": ["Our DFT code, r²SCAN single point (24 atoms, 24 k-points): 14 s on 4 vCPUs (AMD EPYC).", "Our DFT code, r²SCAN single point (24 atoms, 90 k-points): 12 s on 16 vCPUs (AMD EPYC).", "Our DFT code, r²SCAN single point with band energies, 3 runs (24 atoms, 24 k-points): from 9 s (bands at 43 k-points) to 16 s (bands at 73 k-points) on 16 vCPUs (AMD EPYC), summing to 35 s.", "Our DFT code, HSE06 single point with band energies (24 atoms, 24 k-points, bands at 3 k-points): 82 s on 32 vCPUs (AMD EPYC).", "Our DFT code, r²SCAN single point with band energies (24 atoms, 48 k-points, bands at 4 k-points): 9 s on 16 vCPUs (AMD EPYC).", "Our DFT code, r²SCAN DFPT Γ-point phonons, permittivity and Born charges with their ground state (24 atoms, 32 k-points, further k-points of its own for the field's response): 64 s on 16 vCPUs (AMD EPYC).", "pydefect, finite-size charge corrections, 16 runs: 2 to 3 s each on 4 vCPUs (AMD EPYC), summing to 44 s.", "Its runs, timed or not, include those on the perfect crystal, and the semilocal search for the defect's structures."]}}